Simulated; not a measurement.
{"reaction": "AlMe2(OMe) → AlMe(OMe) + Me", "what": "Loss of Me from methoxodimethylaluminium as a radical, in the gas", "ligands": {"Me": "methyl", "OMe": "methoxo"}, "about": "Each species is calculated as one uncharged molecule in vacuum, in its lowest form found, whatever its form in a real solid, liquid or vapour. Molecules are chosen to fill series, and some have never been made.", "series": ["Loss of Me from MMe2(OMe) as a radical, in the gas", "Loss of X from Al(OMe)X2 as a radical, in the gas", "Loss of Me from AlMe2Z as a radical, in the gas", "Loss of Me from AlMeₙ(OMe)₃₋ₙ as a radical, in the gas"], "method": {"program": "The DFT code, in Gaussian basis sets, with all electrons and scalar relativity (X2C).", "structures": "Shapes, conformers and spins were searched with the learned potential OrbMol-v2. The lowest few of each spin were then relaxed in PBE0-D3(BJ), which also gave the harmonic vibrations. That used x2c-TZVPPall on C and H, and the energies' basis on other atoms.", "energies": "Single points on those structures, each with a search for lower electronic states, in x2c-TZVPPall (quadruple zeta from K on) with added diffuse functions, and with no counterpoise correction. Open shells are unrestricted, and so is a singlet where that lowers it. Each species has the spin that is lowest in ωB97M-V, which is the main method. ωB97M(2) is a double hybrid.", "CCSD(T)": "On restricted Hartree–Fock orbitals, in x2c-TZVPPall, plus MP2's change on going to x2c-QZVPPall with added diffuse functions. Hf to Hg instead have cc-pwCVTZ-PP and cc-pwCVQZ-PP, with core potentials. The valence is correlated, with any shells just under it, and the rest is frozen. It isn't extrapolated to a complete basis.", "thermal_terms": "An ideal gas at 1 bar, of rigid rotors with PBE0-D3(BJ)'s unscaled harmonic vibrations. The entropy of modes under about 100 cm⁻¹ is damped by Grimme's formula. Only one conformer counts, so entropies and free energies of floppy molecules are rough. All the methods share these terms, and the spin–orbit shift.", "charges_and_bond_orders": "Intrinsic charges and spin populations come from the DFT code's own form of intrinsic atomic orbitals, and bond orders are Wiberg–Mayer indices in similar orbitals.", "spin_orbit_coupling": "Only degenerate radicals' first-order lowering is counted, from their PBE0 orbitals, or for a free atom from the DFT code's built-in PBE atom."}, "check_against_measurements": "This reaction counts as unchecked, as the check had too few cases like it. On 36 measured main-group bond enthalpies (nearly all to H, halogens or alkyls, and none of them to Ga or In), ωB97M-V is off by a mean of 10 kJ/mol (3.1%), and passes the marks that were set beforehand.", "check_of_the_search": "Of 139 random reactions that were searched again, with 2.5 times the effort and other random starts, 0 of 263 species and 2 of 32 saddles came out over 4 kJ/mol lower. The largest fall in a barrier was 41 kJ/mol (13%). The reaction enthalpies moved by a mean of 0.1 kJ/mol (0.04%). That leaves out 1 whose repeat hadn't ended.", "products_less_reactants": {"enthalpy_at_298_K_kJ_per_mol": {"ωB97M-V": 356.5, "PBE0-D3(BJ)": 332.0, "r²SCAN-D4": 319.2, "ωB97M(2)": 350.8, "CCSD(T)": 344.7}, "agreement": "The 5 values agree on its sign. They span 37 kJ/mol, or 10% of ωB97M-V's.", "its_parts_kJ_per_mol": {"ωB97M-V electronic energy": 369.0, "spin–orbit shift": 0.0, "PBE0-D3(BJ) zero-point energy": -16.7, "heating to 298 K": 4.2}, "PBE0-D3(BJ)_entropy_at_298_K_J_per_mol_K": 149, "ωB97M-V_Gibbs_energy_at_1_bar_kJ_per_mol": {"298 K": 312, "500 K": 281, "700 K": 250}, "D3(BJ)_dispersion's_part_of_PBE0's_value_kJ_per_mol": 5.0}, "the_broken_bond_in_PBE0-D3(BJ)": {"ligand": "Me", "distances_Å": {"Al–C": 1.952}, "bond_order": 0.81, "relaxed_force_constant_N_per_m": 229, "ligand's_intrinsic_charge_e": -0.39, "ligand's_Bader_charge_e": -0.76, "electronic_energy_to_part_the_unrelaxed_fragments_kJ_per_mol": 384, "their_relaxation_afterwards_kJ_per_mol": {"the rest": -1, "the ligand": -40}}, "ceilings_on_the_rate": {"method": "A rough ceiling, as no path was searched: the equilibrium constant, times the rate at which the two products would rejoin if every collision of hard spheres 5 Å across did so, and at most kT/h. A barrier to rejoining, a change of spin or the need to line up makes the real rate lower, perhaps by powers of ten. It's the forward rate alone, in the high-pressure limit, so a small molecule at a reactor's pressure can be far slower, and a surface far faster. The rates aren't checked against measurements, and an error of 10 kJ/mol changes one 8-fold at 300 °C. The methods share their entropies, whose error can be tenfold too, and isn't in the spread.", "200 °C": {"log10_of_the_rate_per_s": {"ωB97M-V": -21.4, "PBE0-D3(BJ)": -18.7, "r²SCAN-D4": -17.3, "ωB97M(2)": -20.8, "CCSD(T)": -20.1}, "spread_across_methods_in_powers_of_ten": 4.1, "in_ωB97M-V": {"set_by": "the products' parting", "ΔH_kJ_per_mol": 356, "log10_of_the_prefactor_of_exp(−ΔH/RT)_per_s": 17.9}}, "300 °C": {"log10_of_the_rate_per_s": {"ωB97M-V": -14.6, "PBE0-D3(BJ)": -12.3, "r²SCAN-D4": -11.2, "ωB97M(2)": -14.0, "CCSD(T)": -13.5}, "spread_across_methods_in_powers_of_ten": 3.4, "in_ωB97M-V": {"set_by": "the products' parting", "ΔH_kJ_per_mol": 356, "log10_of_the_prefactor_of_exp(−ΔH/RT)_per_s": 17.9}}, "400 °C": {"log10_of_the_rate_per_s": {"ωB97M-V": -9.8, "PBE0-D3(BJ)": -7.9, "r²SCAN-D4": -6.9, "ωB97M(2)": -9.3, "CCSD(T)": -8.8}, "spread_across_methods_in_powers_of_ten": 2.9, "in_ωB97M-V": {"set_by": "the products' parting", "ΔH_kJ_per_mol": 355, "log10_of_the_prefactor_of_exp(−ΔH/RT)_per_s": 17.8}}}, "species": [{"species": "AlMe2(OMe)", "name": "methoxodimethylaluminium", "formula": "C3H9AlO", "spin": "singlet", "starts_relaxed": {"by the learned potential": 24, "by DFT, until clearly higher": 1}, "in_PBE0-D3(BJ)": {"bonds_to_the_centre": [{"ligand": "Me", "count": 2, "distances_Å": {"Al–C": 1.944}, "bond_order": 0.83, "relaxed_force_constant_N_per_m": 237, "ligand's_intrinsic_charge_e": -0.38}, {"ligand": "OMe", "count": 1, "distances_Å": {"Al–O": 1.696}, "bond_order": 0.81, "relaxed_force_constant_N_per_m": 389, "ligand's_intrinsic_charge_e": -0.49}], "angles_degrees": {"C–Al–C": [125], "C–Al–O": [116, 119]}, "centre's_charge_e": {"intrinsic": 1.27, "Bader": 2.36}, "dipole_moment_D": 0.92, "highest_filled_level_eV": -7.52, "orbital_gap_eV": 7.09, "zero_point_energy_kJ_per_mol": 296.3, "entropy_at_298_K_J_per_mol_K": 391, "strongest_harmonic_infrared_bands_[cm⁻¹,km/mol]": [[722, 129], [786, 166], [1173, 117], [1227, 180], [2994, 89]], "atoms_Å": "Al 0.000 0.000 0.000; C -1.422 0.202 -1.310; H -2.176 -0.582 -1.221; H -1.022 0.168 -2.329; H -1.923 1.169 -1.208; C 1.491 1.240 0.220; H 2.348 0.927 -0.385; H 1.839 1.296 1.255; H 1.230 2.252 -0.102; C 0.733 -1.866 2.010; O -0.082 -1.376 0.989; H 1.596 -1.219 2.213; H 0.161 -1.962 2.939; H 1.113 -2.859 1.750"}}, {"species": "AlMe(OMe)", "name": "methoxo(methyl)aluminium", "formula": "C2H6AlO", "spin": "doublet", "⟨S²⟩_in_ωB97M-V": 0.752, "starts_relaxed": {"by the learned potential": 24, "by DFT, until clearly higher": 1}, "in_PBE0-D3(BJ)": {"bonds_to_the_centre": [{"ligand": "Me", "count": 1, "distances_Å": {"Al–C": 1.966}, "bond_order": 0.88, "relaxed_force_constant_N_per_m": 203, "ligand's_intrinsic_charge_e": -0.35}, {"ligand": "OMe", "count": 1, "distances_Å": {"Al–O": 1.695}, "bond_order": 0.86, "relaxed_force_constant_N_per_m": 373, "ligand's_intrinsic_charge_e": -0.49}], "angles_degrees": {"C–Al–O": [116]}, "centre's_charge_e": {"intrinsic": 0.84, "Bader": 1.56}, "centre's_intrinsic_spin_population": 0.79, "dipole_moment_D": 0.39, "highest_filled_level_eV": -5.29, "orbital_gap_eV": 3.25, "zero_point_energy_kJ_per_mol": 201.5, "entropy_at_298_K_J_per_mol_K": 345, "strongest_harmonic_infrared_bands_[cm⁻¹,km/mol]": [[725, 71], [1178, 104], [1221, 232], [3004, 107], [3067, 42]], "atoms_Å": "Al 0.000 0.000 0.000; C 1.626 -0.164 -1.092; H 2.306 0.658 -0.858; H 2.133 -1.112 -0.891; H 1.388 -0.139 -2.158; C -0.877 1.803 2.071; O -0.011 1.281 1.109; H -1.815 1.240 2.142; H -0.399 1.789 3.055; H -1.123 2.842 1.833"}}, {"species": "Me", "name": "methyl radical", "formula": "CH3", "smiles": "[CH3]", "spin": "doublet", "⟨S²⟩_in_ωB97M-V": 0.753}], "run_times": ["search over shapes, conformers and spins, with the learned potential OrbMol-v2, 3 runs (4 to 14 atoms): 14 to 75 s each on 4 vCPUs (AMD EPYC, Intel Xeon).", "PBE0-D3(BJ) relaxations and vibrations, in the DFT code, 3 runs (4 to 14 atoms): 14 to 105 s each on 4 vCPUs (AMD EPYC, Intel Xeon).", "single points in four functionals, with PBE0's charges and bond orders, in the DFT code, 3 runs (4 to 14 atoms): 15 to 65 s each on 4 vCPUs (AMD EPYC).", "CCSD(T) in a triple-zeta basis, and MP2 in a quadruple-zeta one, in the DFT code (14 atoms): 40 s on 16 vCPUs (AMD EPYC).", "CCSD(T) in a triple-zeta basis, and MP2 in a quadruple-zeta one, in the DFT code (10 atoms): 57 s on 8 vCPUs (AMD EPYC).", "CCSD(T) in a triple-zeta basis, and MP2 in a quadruple-zeta one, in the DFT code (4 atoms): 4 s on 4 vCPUs (AMD EPYC).", "PBE0-D3(BJ) single points of the two unrelaxed fragments, in the DFT code (10 atoms): 7 s on 4 vCPUs (AMD EPYC)."]}